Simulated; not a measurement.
{"formula": "Rb3Na2NpF9", "space_group": "P-3m1", "property": "effective masses", "method": {"name": "r²SCAN without spin–orbit coupling or phonons, as the bare bands' conductivity masses, averaged over each edge's carriers at 300 K", "program": "The DFT code and BoltzTraP2 26.3.1"}, "notes": ["A carrier's mass is the harmonic mean over directions.", "The distance to the next band is the least at one k-point, among the states within 0.1 eV of the edge.", "The masses are averaged over magnetic domains.", "The moments are held in their order, which a real crystal may have lost at 300 K. Another order, even of nearly the same energy, can halve or double a heavy mass.", "Values are capped at 50 mₑ. A heavier mass is only rough, and the interpolation's noise can make it far too light.", "In reality an actinide's 5f bands are much changed by spin–orbit coupling and by correlation, which are left out, so the figures for any edge that is made of them are only a rough guide.", "The remaining notes are on the crystal's structure and ground state.", "A partly filled 5f shell has several states in r²SCAN, and a calculation can end in one that is up to 0.1 eV per atom above the lowest, with another gap and another ranking of the magnetic orders.", "The ground state's moments on neptunium are the spins alone, without the orbital moments that spin–orbit coupling brings. The real moments on neptunium, and their order, may be quite different, or they may vanish.", "r²SCAN puts the filled 5f levels of neptunium too high and the empty ones too low, so the real gap may be much wider than r²SCAN's, as it was by 1.5 to 2 eV in our tests of three dioxides.", "r²SCAN can choose the wrong magnetic order, or give one to a crystal that really has none."], "caution": "Some of these results are doubtful; see the notes after them.", "structure": {"cell": {"a": 6.21, "c": 8.046}, "sites": [["Rb", "1a", 0, 0, 0], ["Rb", "2d", "1/3", "2/3", 0.251], ["Na", "2d", "1/3", "2/3", 0.8412], ["Np", "1b", 0, 0, 0.5], ["F", "3e", 0.5, 0, 0], ["F", "6i", 0.1614, 0.8386, 0.6607]], "relaxed_in": "r²SCAN", "starting_structure": "a calculated one from the Alexandria database"}, "values": {"electron_mass_mₑ": "over 50", "electron_masses_by_direction_mₑ": {"in the ab plane": "over 50", "along c": "over 50"}, "electron_density_of_states_mass_mₑ": 27, "effective_density_of_conduction_states_at_300_K_per_cm3": 3.4e+21, "distance_to_the_next_conduction_band_of_its_spin_eV": 0.23, "hole_mass_mₑ": "over 50", "hole_masses_by_direction_mₑ": {"in the ab plane": "over 50", "along c": "over 50"}, "hole_density_of_states_mass_mₑ": 40, "effective_density_of_valence_states_at_300_K_per_cm3": 6.3e+21, "distance_to_the_next_valence_band_of_its_spin_eV": 0.0}, "ground_state": {"method": "r²SCAN", "program": "dft", "energy_above_hull_meV_per_atom": 47, "magnetic_order": "antiferromagnetic", "kind_of_order_is_decided_in_this_method": false}, "notes_on_the_results": {"notes": ["Electrons: 12000 mₑ in the ab plane and 91000 along c, with a harmonic mean of 16000. Their density-of-states mass, with all bands and valleys, is 26.6 mₑ. At the edge's own wavevector, the next band of its spin lies 0.23 eV higher. Among the states within 0.1 eV of the edge, that vertical distance is no smaller.", "Holes: 780 mₑ in the ab plane and 31000 along c, with a harmonic mean of 1200. Their density-of-states mass, with all bands and valleys, is 39.8 mₑ. At the edge's own wavevector, the next band of its spin lies 0.01 eV lower. Among the states within 0.1 eV of the edge, that vertical distance falls to zero.", "The gap of these bands, 2.02 eV, is well under HSE06's, 4.18, so their edges may be other states than the real ones, or have other shapes.", "The magnetic cell is twice as large as the crystal's primitive cell. That folds the bands, so the next band can be the same one, brought from another wavevector.", "The remaining notes are on the crystal's structure and ground state.", "Its orders lie further apart than couplings of spins could put them, mostly by their fillings of the 5f orbitals, so the order is in doubt."], "on_the_method": {"known_error": "We have no test on magnets or on bands as narrow as its electrons' and holes', whose masses depend strongly on the functional, and whose real carriers often hop as small polarons."}}, "run_times": {"this_property": ["r²SCAN single point with band energies, 4 runs (30 atoms, 72 k-points, spin-polarised): from 2.1 min (bands at 35 k-points) to 5.9 min (bands at 320 k-points) on 16 vCPUs (Intel Xeon), summing to 18 min.", "BoltzTraP2, band interpolation and Boltzmann transport (30 atoms, 16 bands, 35 irreducible k-points): 3 s on 4 vCPUs (AMD EPYC).", "Together these used 4.7 vCPU-hours."]}}